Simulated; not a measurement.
{"formula": "FeHBr4", "space_group": "Cc", "property": "Bader charges", "method": {"name": "r²SCAN+U+rVV10 (U = 2.5 eV on Fe), with Bader's analysis of the density", "program": "our DFT code", "known_error": "In our tests on over 100 crystals, our DFT code's and VASP's mean charges of an element differed by 0.01 e in the median, and by about 0.3 e at most, in perchlorates, where our DFT code's match a calculation with all the electrons."}, "notes": ["Sites are numbered by element in the order of the structure's list, and are given only where an element's atoms differ by 0.05 e or more.", "A Bader charge is not an oxidation state: in a salt it's usually smaller, and in an alloy it also counts how the atoms share the space.", "Our own script averages the atoms' charges, and gives any maximum of the density on a bond between two like atoms of a non-metal or metalloid to those atoms.", "The remaining notes are on the crystal's structure and ground state.", "In our tests on five chlorides and bromides, the gap in r²SCAN with a U was up to 1.5 eV too narrow.", "r²SCAN+U+rVV10 can choose the wrong magnetic order, or give one to a crystal that really has none."], "caution": "The crystal's structure or ground state is in some doubt; see the notes after the results.", "values": {"mean_charges_e": {"Fe": 1.4, "H": 0.29, "Br": -0.42}, "charges_of_unlike_sites_e": {"Br1": -0.47, "Br2": -0.47, "Br3": -0.34, "Br4": -0.42}, "mean_basin_volumes_Å3": {"Fe": 12.5, "H": 3.7, "Br": 38.7}}, "structure": {"cell": {"a": 8.712, "b": 12.371, "c": 7.736, "beta": 124.12}, "sites": [["Fe", "4a", 0, 0.1323, 0], ["H", "4a", 0.0795, 0.3526, 0.2479], ["Br", "4a", 0.035, 0.2518, 0.7984], ["Br", "4a", 0.2169, -0.0006, 0.1744], ["Br", "4a", 0.1981, 0.4609, 0.2761], ["Br", "4a", 0.4574, 0.2668, 0.738]], "relaxed_in": "r²SCAN+U+rVV10 (U = 2.5 eV on Fe)", "starting_structure": "a calculated one from the Alexandria database"}, "ground_state": {"method": "r²SCAN+U+rVV10", "program": "our DFT code", "energy_above_hull_meV_per_atom": 76, "magnetic_order": "antiferromagnetic"}, "notes_on_the_results": {"notes": ["The remaining notes are on the crystal's structure and ground state.", "The crystal's relaxation moved far from the starting structure.", "In its magnetic order, a distortion strains the crystal by up to 0.3% and shifts atoms by up to 0.01 Å, which is averaged out in the structure that is given."]}, "run_times": {"this_property": ["Our DFT code, r²SCAN+U+rVV10 single point with Bader charges (24 atoms, 54 k-points, spin-polarised): 3.4 min on 16 vCPUs (Intel Xeon)."]}}